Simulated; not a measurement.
{"formula": "Mg5TeSe4", "space_group": "I-4m2", "property": "a calculation that gave no result", "of": {"calculation": "a search for hops in a learned potential", "settings": {"ion": "Se", "by": "interstitial"}}, "method": {"name": "a search for hops in a learned potential, for the crystal as relaxed in r²SCAN+rVV10", "program": "UPET 0.3.1, and the DFT code"}, "notes": ["The remaining notes are on the crystal's structure and ground state.", "The gap in r²SCAN+rVV10 is typically 20 to 30% too narrow, by our tests."], "structure": {"cell": {"a": 4.274, "c": 29.988}, "sites": [["Mg", "2a", 0, 0, 0], ["Mg", "4e", 0, 0, 0.1925], ["Mg", "4e", 0, 0, 0.4041], ["Te", "2c", 0, 0.5, 0.25], ["Se", "4f", 0, 0.5, 0.048], ["Se", "4f", 0, 0.5, 0.6441]], "relaxed_in": "r²SCAN+rVV10", "starting_structure": "a calculated one, made by putting other elements into a structure from the Materials Project or the Crystallography Open Database and relaxing it with the learned potential PET-OMat"}, "ground_state": {"method": "r²SCAN+rVV10", "program": "dft", "energy_above_hull_meV_per_atom": 30, "magnetic_order": "none"}, "notes_on_the_results": {"notes": ["No barrier is given for interstitial Se, since the learned potential PET-MAD lets the extra Se bond to another, as a neutral atom would and an ion wouldn't, so it may have missed the ion's own hops. So DFT had no sound path to calculate. The search ran in the learned potential PET-MAD, in a supercell of 90 atoms that repeats every 12.8 Å, with the crystal's lattice held. The interstitial and its saddles were then relaxed again in a cell of 180 atoms (17.5 Å), whose energies are given. The potential has no notion of charge. The interstitial can rest in several forms. Form A is at (0.00, 0.20, 0.26), with 3 Mg at 2.50 to 2.69 Å and 1 Te at 2.63 Å (1 atom of Te has moved 1.4 Å). Form B, which is 0.14 eV higher, is a pair of Se atoms 2.43 Å apart that share one Se2 site. Form C, which is 0.23 eV higher, is at (0.18, 0.44, 0.21), with 2 Mg at 2.46 to 2.56 Å and 1 Te at 2.56 Å (1 atom of Te has moved 1.2 Å). Form D, which is 0.20 eV higher, is a pair of Se atoms 2.41 Å apart that share one Se2 site. Energies are counted from the interstitial's lowest form. The interstitial's lowest hops are one from form C to form C, of 1.63 Å in the ab plane, with its saddle at 0.45 eV; one from form A to form A, of 1.74 Å along a, at 0.48 eV; one from form B to form D, in which 2 atoms move together, by 1.64 and 0.77 Å, at 0.62 eV; one from form B to form B, in which the interstitial only turns in place, 2 atoms moving by 1.50 and 0.88 Å, at 0.64 eV; one from form B to form C, in which 2 atoms move together, by 1.80 and 1.19 Å, at 0.64 eV. Of 20 candidate hops, 17 were followed to a saddle. As the potential relaxes them, without DFT, the hops that it followed to a saddle cross the crystal in the ab plane at 0.64 eV. That figure doesn't count as a value. As the potential relaxes it, a form of the interstitial has equivalent places 0.5 Å apart, which the search counts as one. No saddle was sought for the step between them, so if the path needs that step, the barrier may be higher. Every barrier, place, length and energy here, but the perfect crystal's, comes from structures that the learned potential relaxed and DFT didn't. In the supercell the potential has 0.61 eV for the saddle that limits its own easiest path, and on the same structures, with no atom moved, a second potential, PET-OMat, has 0.53 eV."]}, "run_times": {"this_calculation": ["The learned potential PET-MAD, relaxations and nudged elastic bands for an interstitial's hops, then single points of the smaller cell in PET-OMat (91 atoms, at least 17 paths, minima and saddles relaxed again with 181 atoms): 61 min on 16 vCPUs (AMD EPYC)."]}}